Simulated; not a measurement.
{"formula": "ZnV4S8", "space_group": "F-43m", "property": "refractive index and optical absorption", "method": {"name": "r²SCAN by independent particles, moved to HSE06's gap, without excitons, local fields, phonons or spin–orbit coupling", "program": "dft", "known_error": "We have no test on magnets, and in our tests on 54 other crystals with direct gaps over 1.2 eV, it missed the refractive index measured below the gap by 3% on average."}, "notes": ["HSE06 can open a false gap in a magnetic chalcogenide, pnictide or intermetallic compound of V, Cr, Fe, Co or Ni that is really a metal, or make a real gap far too wide: in one of our tests three times the measured one.", "The onsets share the error of HSE06's gap. In our tests on 44 magnetic insulators of 3d metals, HSE06 missed the measured gap, mostly an edge of absorption, by 0.7 eV on average, and was usually too wide.", "The remaining notes are on the crystal's structure and ground state.", "r²SCAN can choose the wrong magnetic order, or give one to a crystal that really has none."], "caution": "Some of these results are doubtful; see the notes after them.", "values": {"refractive_index_at_long_wavelengths": 3.35, "electronic_permittivity": 11.2, "refractive_index_at_589_nm": 4.19, "abbe_number": null, "onset_of_direct_absorption_at_1_per_μm_eV": 1.57, "onset_above_band_gap_eV": 0.13, "onset_of_direct_absorption_at_10_per_μm_eV": 1.61, "direct_absorption_at_589_nm_per_μm": 31, "efficiency_of_an_ideal_solar_cell_0.5_μm_thick_by_direct_absorption_percent": 29.4}, "structure": {"cell": {"a": 9.764}, "sites": [["Zn", "4a", 0, 0, 0], ["V", "16e", 0.3889, 0.3889, 0.3889], ["S", "16e", 0.1358, 0.1358, 0.1358], ["S", "16e", 0.6258, 0.6258, 0.6258]], "relaxed_in": "r²SCAN", "starting_structure": "a calculated one from the Alexandria database"}, "ground_state": {"method": "r²SCAN", "program": "dft", "energy_above_hull_meV_per_atom": 0, "magnetic_order": "ferromagnetic"}, "notes_on_the_results": {"notes": ["Every transition is moved up by 0.74 eV, which makes the least direct gap 1.44 eV, as in HSE06. That is also its band gap.", "The transition across r²SCAN's least direct gap, at Γ, is weak: its Kane energy 2|p|²/m is 0.18 eV, as a mean over polarisations. Several states lie at each end, and the Kane energy is summed over those at one end. The first transition at that point whose mean Kane energy is 1 eV or more lies 0.84 eV higher.", "Up to 8 eV, the mean ε₂, smoothed by 0.1 eV, has 5 peaks, of which the lowest in energy and the most prominent are 8.2 at 1.7 eV, 11 at 2.2 eV, 9.9 at 3.2 eV and 12 at 4.7 eV.", "Light of 589 nm lies above the direct gap, so the index there is the real part of a complex one, which we haven't tested and which can change fast with the wavelength. The index doesn't rise from 656 nm to 486, where it is 3.79 and 3.26, so it has no Abbe number.", "Sunlight (AM1.5G) offers 31.3 mA/cm² above the band gap of 1.44 eV, of which a film 500 nm thick on a mirror, with no reflection at its front, absorbs 28.0. With only the radiative loss of a perfect absorber with that gap, a film's efficiency would be 29.4%. That is as uncertain as the absorption near the edge.", "The shift exceeds the gap that it corrects, so the strength of the absorption near the edge is uncertain. Where that absorption is strong, the index is uncertain too, even at long wavelengths. In a magnet one shift for all transitions is crude, and those within an ion's own shell, which colour many such crystals, are missing.", "The remaining notes are on the crystal's structure and ground state.", "Without a U, the gap in r²SCAN of a compound with moments on an open d shell can be several times too narrow."]}, "run_times": {"this_property": ["HSE06 single point with band energies (13 atoms, 3×3×3 k-mesh, bands at 6 k-points, spin-polarised): 37 s on 16 vCPUs (AMD EPYC).", "r²SCAN single point with independent-particle optics (13 atoms, 6×6×6 k-mesh, 126 bands, k·p interpolation between the k-points, spin-polarised): 64 s on 4 vCPUs (AMD EPYC).", "r²SCAN single point with independent-particle optics (13 atoms, 6×6×6 k-mesh, 1 k-point for the optics, 39 empty bands, spin-polarised): 42 s on 4 vCPUs (AMD EPYC).", "Together these used 17 vCPU-minutes."]}}